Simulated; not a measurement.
{"formula": "BaTi5O11", "space_group": "P2_1/c", "property": "point defect", "of": {"defect": "interstitial O"}, "method": {"name": "r²SCAN supercell at one k-point, searched from several starting structures in PBEsol, relaxed in VASP, given its energies by single points in our DFT code, corrected for its size, and set against HSE06's band edges, with VASP's changes of energy in a larger supercell of 272 atoms", "program": "VASP 6.6.1 for the supercells' structures, with our DFT code for their energies, our DFT code for the band edges and the permittivity, and pydefect 0.10.1 for the correction", "known_error": "This sort of defect wasn't checked systematically, but donors' levels deeper than 0.1 eV were 0.4 eV from measured ones on average, and anion vacancies' 0.6 eV; formation energies were 0.5 eV off for Schottky and Frenkel pairs, nearly all in halides, and a like calculation of neutral oxygen vacancies was 0.8 eV off; those tests had no larger supercell. All those tests but the oxygen vacancies' had VASP's energies for the supercells, and not our DFT code's. The cells weren't relaxed again in our DFT code, which would usually change the energies only slightly. A capture's relaxation and emission peak are more sensitive to that."}, "notes": ["Charges from +4 to −2 were calculated, in a supercell of 136 atoms whose images lie 9.9 Å apart. There, at one mean-value k-point, away from Γ, VASP relaxed 143 defect structures with PBEsol, and then, with r²SCAN, the best at each charge that the defect held. A relaxation stops, often at its first step in the second functional, once it is predicted to gain under 4 meV more in the first or 8 meV in the second, and that gain is counted. One that runs out of steps may have up to 50 meV left. The size correction (after Kumagai and Oba) uses a static permittivity of 41 to 60 by axis.", "Each charge's spin was chosen at a k-point that splits degenerate levels, and in PBEsol unless another came close there, so a higher one may be the true one. Only its likeliest places were calculated, so a lower one may have been missed. Only the nearest neighbours are listed, so longer bonds may be left out. In such a compound of Ti, HSE06's gap may be too wide as well as too narrow, and the levels' depths err with it. The edges' error also passes into the formation energies of charged states, and of those with a shallow or localised carrier.", "The remaining notes are on the crystal's structure and ground state.", "In a wide-gap oxide of Ti, V, Nb, Ta, Mo or W, the gap in r²SCAN is typically 0 to 15% below the measured edge of absorption, by our tests."], "values": {"host_band_gap_eV": 4.29, "stable_charges": [4, 3, 2, 0, -2], "further_charges_may_be_stable": true, "transition_levels": [{"charges": "+4/+3", "above_valence_band_eV": 0.87, "below_conduction_band_eV": 3.41}, {"charges": "+3/+2", "above_valence_band_eV": 1.37, "below_conduction_band_eV": 2.92}, {"charges": "+2/0", "above_valence_band_eV": 1.38, "below_conduction_band_eV": 2.91}, {"charges": "0/-2", "above_valence_band_eV": 2.61, "below_conduction_band_eV": 1.68}], "formation_energy_with_fermi_level_at_valence_band_top_eV": {"+4": -2.73, "+3": -1.86, "+2": -0.49, "+1": 0.9, "0": 2.26, "-1": 5.28, "-2": 7.48}, "formation_energy_with_fermi_level_in_mid_gap_eV": 2.26, "growth_for_these_energies": {"favours_the_defect": "most", "chemical_potentials_from_elements_at_0_K_eV": {"O": -1.1}, "in_equilibrium_with": ["O₂ gas at 1000 K and 1 bar"]}, "opposite_growth": {"chemical_potentials_from_elements_at_0_K_eV": {"O": -3.76}, "in_equilibrium_with": ["solid TiO₂ from the Materials Project", "solid Ba₂Ti₉O₂₀ from the Materials Project", "solid Ba₃Ti₂₀O₄₀ from the Materials Project"], "adds_to_formation_energy_eV": 2.66}, "unpaired_electrons": {"+4": 0, "+3": 1, "+2": 2, "0": 0, "-2": 0}, "capture_of_a_carrier": {"charge_before": -2, "captures": "hole", "zero_phonon_line_eV": 2.2, "relaxation_energy_eV": null, "mean_phonon_energy_meV": null, "huang_rhys_factor": null, "classical_barrier_to_nonradiative_capture_eV": null, "emission_peak_if_radiative_eV": null, "emission_width_at_300_K_eV": null}}, "structure": {"cell": {"a": 7.545, "b": 14.091, "c": 9.939, "beta": 130.28}, "sites": [["Ba", "4e", 0.0344, 0.0823, 0.2346], ["Ti", "4e", 0.0239, 0.661, 0.6559], ["Ti", "4e", 0.2395, 0.1758, 0.6894], ["Ti", "4e", 0.295, 0.6611, 0.0512], ["Ti", "4e", 0.4764, 0.5095, 0.7314], ["Ti", "4e", 0.4906, 0.1743, 0.07], ["O", "4e", 0.0195, 0.6037, 0.84], ["O", "4e", 0.0123, 0.7477, 0.0063], ["O", "4e", 0.2114, 0.5716, 0.6713], ["O", "4e", 0.2346, 0.2394, 0.8709], ["O", "4e", 0.2474, 0.0871, 0.0254], ["O", "4e", 0.2666, 0.7412, 0.8749], ["O", "4e", 0.2809, 0.0833, 0.5835], ["O", "4e", 0.2991, 0.5909, 0.2281], ["O", "4e", 0.4799, 0.2412, 0.2428], ["O", "4e", 0.4988, 0.0979, 0.9119], ["O", "4e", 0.5063, 0.5745, 0.1065]], "relaxed_in": "r²SCAN", "starting_structure": "a measured one from the Crystallography Open Database"}, "ground_state": {"method": "r²SCAN", "program": "our DFT code", "energy_above_hull_meV_per_atom": 1, "magnetic_order": "none"}, "notes_on_the_results": {"notes": ["Aligned by the mean electrostatic potential, HSE06's valence-band top lies 0.66 eV below r²SCAN's, and its conduction-band bottom 0.51 eV above r²SCAN's, whose gap is 3.12 eV with the supercell's settings. Unless it is said below, a deep level stays put while those edges move, so its depth changes by that edge's shift.", "The formation energies and levels are from single points in our DFT code with r²SCAN, at the same k-point, on the structures that VASP relaxed: the perfect cell's and the defect's at charges of +4, +3, +2, +1, 0, −1 and −2, and also as the trapped hole distorts it. The elements' energies are our DFT code's too, as the chemical potentials are. The structures, the spins, the orbitals that decide which states count, the changes in the larger supercell and the relaxation that follows a capture are VASP's. So are r²SCAN's own gap and band edges above, and the energy by which the perfect crystal traps a carrier, which therefore compares only roughly with the energies here.", "With r²SCAN, VASP also relaxed the states that are stable or nearly so in a larger supercell, of 272 atoms whose images lie 15.3 Å apart, and corrected them likewise. That changed their energies by −0.03 eV at +4, −0.03 eV at +3, +0.02 eV at +2, 0.00 eV at +1, −0.01 eV at 0, −0.01 eV at −1 and +0.01 eV at −2. The results include those changes, while the structures, the relaxation that follows a capture and any other state's energy are the first cell's. Counting from the valence-band top, the first cell alone gave (+4/+3) at 0.87 eV; (+3/+2) at 1.32 eV; (+2/0) at 1.39 eV; (0/−2) at 2.60 eV.", "The level (+2/0) takes more than one electron at once, but there the charge +1 lies 0.02 eV higher, so near that a negative U isn't shown. The level (0/−2) takes more than one electron at once (negative U), and there the charge −1 lies 0.41 eV higher.", "At a charge of −2, it has 2 Ti at 1.88 Å, 1 O at 2.21 Å and 1 Ba at 2.49 Å, and one O atom has moved 0.9 Å away from it. At a charge of 0, it has 1 O at 1.46 Å, and one O atom has moved 0.8 Å away from it. At a charge of +2, with two unpaired electrons and 79% of the atoms' spin on two O, it has 1 O at 1.25 Å. At a charge of +3, with one unpaired electron and 78% of the atoms' spin on two O, it has 2 O at 1.32 to 1.39 Å. At a charge of +4, it has 2 O at 1.44 to 1.47 Å, and one O atom has moved 1.5 Å off its site.", "These energies put the crystal 1 meV per atom above its competing phases of other formulas, which is within the functional's error, so it is taken as level with them, which narrows the chemical potentials' range or fixes them. From its element at 0 K, whatever else that would form, it costs 1.10 eV less.", "At a charge of −2 the defect can capture a hole from the valence-band top, which frees 2.20 eV. The energy that the atoms then give to phonons is uncertain, since before they move the captured carrier may lie partly in a band, so it isn't given, and nor is what follows from it. Any error in HSE06's gap passes into these energies. This capture is at the level (−1/−2), 2.20 eV above the valence-band top and 2.09 eV below the conduction-band bottom. That isn't among the levels above, since the state at a charge of −1 misses being stable by 0.41 eV where it comes nearest. In that state, with one unpaired electron and 84% of the atoms' spin on two O, it has 2 Ti at 1.93 to 1.96 Å, 1 O at 1.95 Å and 1 Ba at 2.59 Å, and one O atom has moved 0.8 Å away from it. The hole is taken from its band's edge, though by this method it first traps itself in this crystal, by 0.63 eV, which would lower the zero-phonon line by as much.", "O₂ is taken as no richer than at 1000 K and 1 bar, and all else is at 0 K. With the Fermi level less than 0.68 eV above the valence-band top, or less than 0.55 eV below the conduction-band bottom, its energy is below zero, so it would form until it had pushed the Fermi level back."]}, "run_times": {"this_property": ["Our DFT code, r²SCAN single point, 10 runs: from 27 s (68 atoms, 12 k-points) to 3.8 min (137 atoms, 1 k-point, spin-polarised, charged cell) on 4 vCPUs (Intel Xeon), summing to 21 min.", "Our DFT code, HSE06 single point with band energies (68 atoms, 8 k-points, bands at 4 k-points): 9.8 min on 32 vCPUs (Intel Xeon).", "Our DFT code, r²SCAN single point with band energies, 2 runs (68 atoms, 24 k-points): 56 s (bands at 4 k-points) and 91 s (bands at 12 k-points) on 4 vCPUs.", "Our DFT code, r²SCAN DFPT Γ-point phonons, permittivity and Born charges with their ground state (68 atoms, 12 k-points, further k-points of its own for the field's response): 8.8 min on 16 vCPUs (AMD EPYC).", "pydefect, finite-size charge corrections, 133 runs: 2 to 7 s each on 4 vCPUs, summing to 6.6 min.", "Its runs, timed or not, include those on the perfect crystal, and any on an element, but not those behind its hull of competing phases."]}}